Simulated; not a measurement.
{"formula": "Pt2Sn", "space_group": "Pnma", "property": "plasma frequency and Fermi velocity", "method": {"name": "r²SCAN", "program": "The DFT code and BoltzTraP2 26.3.1", "known_error": "In our tests on 28 metals, its plasma frequencies missed the measured ones by 13% in the median and were mostly too high, most of all in the magnets Fe and FeSn, at 1.7 and 2.6 times the measured."}, "notes": ["BoltzTraP2 interpolated the bands from 1152 irreducible k-points. The sums over the Fermi surface are at 300 K, without spin–orbit coupling. The plasma frequency is Drude's, unscreened. All electrons are taken to have one mean free path λ, which isn't calculated. Correlations that make electrons heavier are left out."], "caution": "The crystal's structure or ground state is in some doubt; see the notes after the results.", "values": {"plasma_frequency_eV": 4.68, "rms_fermi_velocity_1e5_m_per_s": 7.49, "resistivity_times_mean_free_path_1e-16_ohm_m2": 17.8, "lowest_plasma_frequency_eV": 4.29, "highest_plasma_frequency_eV": 5.21, "resistivity_times_mean_free_path_along_best_axis_1e-16_ohm_m2": 15.1, "resistivity_times_mean_free_path_along_worst_axis_1e-16_ohm_m2": 19.6}, "structure": {"cell": {"a": 6.428, "b": 3.721, "c": 8.755}, "sites": [["Pt", "4c", 0.0884, 0.25, 0.1977], ["Pt", "4c", 0.1116, 0.25, 0.5954], ["Sn", "4c", 0.1955, 0.25, 0.9022]], "relaxed_in": "r²SCAN", "starting_structure": "a calculated one from the Alexandria database"}, "ground_state": {"method": "r²SCAN", "program": "dft", "energy_above_hull_meV_per_atom": 73, "magnetic_order": "none"}, "notes_on_the_results": {"notes": ["The plasma frequency is 5.21 eV along c, 4.50 along a and 4.29 along b, with a root mean square of 4.68. On their own k-mesh, these sums have 0.26 states per eV and atom at the Fermi level.", "The resistivity times λ is 15.1 × 10⁻¹⁶ Ω m² along c, 19.5 along a and 19.6 along b, with a harmonic mean of 17.8.", "The remaining notes are on the crystal's structure and ground state.", "Another structure of this formula, one built by analogy with a form of Pt₂Si, in space group I4/mmm, lies 15 meV per atom below the crystal."]}, "run_times": {"this_property": ["r²SCAN single point with band energies, 8 runs (12 atoms, 216 k-points): from 17 s (bands at 450 k-points) to 39 s (bands at 576 k-points) on 16 vCPUs, summing to 3.1 min.", "BoltzTraP2, band interpolation and Boltzmann transport, 4 runs (12 atoms): from 7 s (6 bands, 75 irreducible k-points) to 12 s (7 bands, 1,152 irreducible k-points) on 4 vCPUs (AMD EPYC), summing to 34 s.", "Together these used 52 vCPU-minutes."]}}